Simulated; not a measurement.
{"formula": "Au8Ga3", "space_group": "Cmmm", "property": "optical response and colour of a metal", "method": {"name": "r²SCAN", "program": "dft", "known_error": "In our tests on 21 metals, its reflectance near 633 nm missed the measured one by 4 percentage points in the median, but by 19 to 28 in copper, TiN and AuAl₂, and in an earlier test by 38 in VN."}, "notes": ["The spectrum is that of independent particles, without local fields or spin–orbit coupling. The free electrons' damping isn't calculated, but taken as 0.1 eV. The transitions between bands are smeared by 0.1 eV, and their lifetimes, which would smooth peaks and dips, are left out.", "A reflectance is a flat surface's at normal incidence, and the colour is that of its mirror reflection in daylight. They and ε are means over polarisations. The film is free-standing and has that mean ε, and the sunlight is AM1.5G. The sphere is far smaller than the wavelength, and a value for a range is a mean over photon energy.", "r²SCAN puts the filled d bands of Au too high, so any transitions from them begin too low, in a true metal by some tenths of an eV.", "The lowest plasmon is taken as the first energy at which ε₁ rises through zero with an ε₂ under 2, or under 5 if that zero is sharp."], "caution": "The crystal's structure or ground state is in some doubt; see the notes after the results.", "values": {"unscreened_plasma_energy_of_free_electrons_eV": 6.78, "least_unscreened_plasma_energy_over_polarisations_eV": 6.43, "polarisation_of_plasmon_and_onset": "none, as they are those of the mean ε", "lowest_plasmon_eV": null, "interband_onset_eV": null, "reflectance_percent": {"450 nm": 68, "550 nm": 81, "633 nm": 83, "650 nm": 84}, "permittivity_at_633_nm": {"ε1": -21, "ε2": 10}, "interband_ε2": {"0.5 eV": 139, "0.75 eV": 70, "1 eV": 34, "1.25 eV": 23, "1.5 eV": 17, "2 eV": 9.1, "3 eV": 5.8, "5 eV": 4.4}, "plasmonic_quality_−ε1/ε2_at_633_nm": 2.0, "colour_CIELAB": {"L*": 92, "a*": -2, "b*": 10, "C*": 10}, "sunlight_absorbed_by_an_opaque_piece_percent": 18, "daylight_through_a_10_nm_film_percent": 34, "width_of_hyperbolic_range_eV": 0.0, "absorption_of_a_small_sphere_in_water_um2_per_um3": {"400 to 700 nm": 21, "700 to 1350 nm": 1.7}, "mean_interband_ε2_from_800_to_2500_nm": 48}, "structure": {"cell": {"a": 7.743, "b": 8.44, "c": 6.477}, "sites": [["Au", "8n", 0, 0.252, 0.2242], ["Au", "8o", 0.2666, 0, 0.2491], ["Ga", "2a", 0, 0, 0], ["Ga", "4f", 0.25, 0.25, 0.5]], "relaxed_in": "r²SCAN", "starting_structure": "a calculated one from the Alexandria database"}, "ground_state": {"method": "r²SCAN", "program": "dft", "energy_above_hull_meV_per_atom": 73, "magnetic_order": "none"}, "notes_on_the_results": {"notes": ["The free electrons' plasma energy is 6.78 eV (6.8 along a, 6.4 along b and 7.1 along c). The mean ε₁ first rises through zero at 8.74 eV, but with an ε₂ of 2.4 that is too damped to count as a plasmon. With such a loss a zero counts only if its width is under a fifth of its energy, and this one's width is more than that energy. The mean ε has no plasmon up to 22 eV.", "The mean ε₂ of the transitions between bands is already over 1 at 0.3 eV, the lowest energy that is looked at, so no onset is given.", "At 633 nm, depending on the polarisation, it reflects 83% along a, 88% along b and 80% along c, a contrast of 8 points.", "The absorption of a small sphere of it in water has no strong, clear peak between 0.5 and 5 eV, but rises to 96 μm² per μm³ by 5 eV. The sphere's plasmon needs ε₁ near −3.5 and a small ε₂.", "The remaining notes are on the crystal's structure and ground state.", "Another structure of this formula, one built by analogy with a form of Au₈Al₃, in space group R-3c, lies 41 meV per atom below the crystal."]}, "run_times": {"this_property": ["r²SCAN single point with independent-particle optics (11 atoms, 288 k-points, 144-point k-mesh for the optics, 160 bands, k·p interpolation between the k-points): 2.5 min on 4 vCPUs (Intel Xeon)."]}}